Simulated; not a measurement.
{"property": "hyperfine couplings of a paramagnetic defect, as ESR and ENDOR would see them", "host": "silicon", "formula": "Si", "defect": "C on a site of Si next to Te on a site of Si", "symbol": "C_Si–Te_Si", "charge": 1, "spin_S": "1/2", "method": "Every coupling is calculated by DFT, and not measured, in the plane-wave PAW program VASP 6.6.1 (a patched build), with the tensors as in Szász, Hornos, Marsman and Gali (Phys. Rev. B 88, 075202). Each is under its method's name: the screened hybrid HSE06; DD-PBE0, an unscreened hybrid with a share of 1/ε∞ = 0.089 of exact exchange (with ε∞ from HSE06 in our DFT code); the meta-GGA r²SCAN; or the GGA PBEsol. With less exact exchange a trapped carrier tends to spread further. The cell has 216 sites, on r²SCAN's lattice from our DFT code, with the Γ point alone, a cutoff of 400 eV and the PAW files C, Si_GW and Te_GW. The starting structure and the spin came from an earlier search over sites, shapes and spins, in r²SCAN and HSE06 in our DFT code. HSE06 relaxed it at that spin, aiming at forces under 0.05 eV/Å. Each method was then made self-consistent at that one structure and spin, from HSE06's orbitals. To show the one k-point's error, which is probably smaller in the hybrids, PBEsol was also run on a 2×2×2 Monkhorst–Pack mesh. The contact term includes VASP's perturbative term for the core's polarisation at C, which VASP finds with a GGA's potential in every method. It leaves out the frozen core's polarisation at Si and Te. The calculation is scalar-relativistic, with no spin–orbit coupling, and so has no g shift and no orbital term. It has no vibrations either. Nuclear spins, moments and abundances are from EasySpin's table, after Stone (IAEA INDC(NDS)-0658 and 0650).", "lab_check": "For nuclei other than transition-metal guests' own, the method passed its check against 73 measured couplings of 45 centres: HSE06's median error in a coupling's size was 7%, with 65 within 30%. DD-PBE0's was 7%, r²SCAN's 10% and PBEsol's 19%. HSE06's median error in 16 measured quadrupole couplings' sizes was 8%, and 58 of 71 centres had the point group of their source's model. Signs weren't checked, and many of the measured values were read from abstracts or from others' tables. Another 8 measured centres have no finished calculation.", "known_error": "In tests in HSE06 on a few centres, the largest coupling of the atom with the most spin changed by up to 7% in a cell twice as large (5 centres, in SiC, AlN, Si₃N₄ and HfO₂), by up to 3% with a higher cutoff and finer grids (9 centres), and by under 1% when relaxed further (10). In the first two of those tests, weaker couplings changed by up to 11% and 6%. All of those were at the Γ point. For five more centres in smaller cells of InGaZnO₄, In₂O₃ and ZnO, three of them at a mean-value point, the higher cutoff and finer grids changed none by over 4%. In narrower gaps the spin reaches further, and the errors are larger: for Se⁺ in Si, in PBEsol, 512 sites on a mesh changed the nearest Si's coupling by about 20%, and a weaker one by over a factor of two. Each PAW file was tested on a few small radicals or free ions, against all-electron X2C in PySCF in the same functional, with the coupling's operator by our own code. Each isotope below has VASP's error in a for the worst test with s-like spin, and for the worst with pure p or d spin, whose a comes from polarisation alone, where there was such a test. Those errors are percentages of the all-electron HSE06 value, and a positive one lies on the side away from zero. With p or d spin, much of r²SCAN's and PBEsol's difference from HSE06 in a is this error in the core's treatment, so b and the atoms' spins compare the functionals more fairly. The field gradients weren't tested in that way. Quadrupole couplings of B, Zn, Ga, Ge and In may be somewhat off. Searching 61 defects again, with three times the random moves, found a lower state at 7 of their 183 stable charges (4%).", "definitions": "Couplings are for H = S·A·I, with the state's whole spin S, and include the sign of the isotope's magnetic moment. The isotropic part a is the contact term. The axial part b is half of the dipolar principal value of largest size, so an axial tensor has a + 2b along its axis and a − b across it. At g = 2, 28.0 MHz splits a line by 1 mT. Vzz is the electric field gradient's principal value of largest size, and η is |Vxx − Vyy|/|Vzz|. In the methods other than HSE06, b and Vzz are from the principal values whose axes lie nearest to HSE06's. An atom's spin is the net spin, in electrons, of all the space that is nearer to it than to any other atom, so a vacancy's is shared among its neighbours. The parts by angular momentum are those within its PAW sphere, which misses much of a diffuse orbital and can take in some of a neighbour's. Places are in Å from the defect's middle. They and the axes are in the Cartesian frame of the primitive cell below. A small v is a vacancy.", "notes": ["In PBEsol the largest coupling of the atom with the most spin differs between the one k-point and the mesh by 43% of the larger, so the other methods' values may be rough too."], "structure_in_HSE06": {"in_words": "One C lies 0.66 Å from a 4-fold site of Si, with 3 Si at 1.92 Å. One Te lies on a 4-fold site of Si, with 3 Si at 2.58 Å and 1 C at 2.97 Å. Those two atoms are 2.97 Å apart.", "atoms_as_element_x_y_z_spin": ["C -0.86 0.86 0.86 0.60", "Te 0.86 -0.86 -0.86 0.06", "Si -1.75 1.75 -0.59 0.00", "Si 0.59 1.75 1.75 0.00", "Si -1.75 -0.59 1.75 0.00", "Si -0.54 -2.39 -2.39 0.02", "Si 2.39 -2.39 0.54 0.02", "Si 2.39 0.55 -2.39 0.02"]}, "spin_on_all_atoms_by_element": {"HSE06": {"C": 0.6, "Si": 0.34, "Te": 0.06}, "DD-PBE0": {"C": 0.51, "Si": 0.44, "Te": 0.05}, "r²SCAN": {"C": 0.58, "Si": 0.37, "Te": 0.05}, "PBEsol": {"C": 0.25, "Si": 0.72, "Te": 0.02}, "PBEsol on the mesh": {"C": 0.44, "Si": 0.51, "Te": 0.05}}, "isotopes": {"¹²⁵Te": {"I": "1/2", "γ/2π_MHz/T": -13.545, "natural_abundance_percent": 7.07, "tests_on_radicals": {"with s-like spin": {"all_electron_a_in_HSE06_MHz": -3150, "VASP's_error_percent": {"HSE06": -4, "r²SCAN": -17, "PBEsol": 0}}, "with pure p spin": {"all_electron_a_in_HSE06_MHz": 307, "VASP's_error_percent": {"HSE06": 92, "r²SCAN": 212, "PBEsol": 50}}, "VASP's_error_in_b_in_HSE06_percent": 3}}, "¹³C": {"I": "1/2", "γ/2π_MHz/T": 10.708, "natural_abundance_percent": 1.07, "tests_on_radicals": {"with s-like spin": {"all_electron_a_in_HSE06_MHz": 288, "VASP's_error_percent": {"HSE06": 1, "r²SCAN": 9, "PBEsol": 5}}, "with pure p spin": {"all_electron_a_in_HSE06_MHz": 83.2, "VASP's_error_percent": {"HSE06": 5, "r²SCAN": 40, "PBEsol": 19}}, "VASP's_error_in_b_in_HSE06_percent": 3}}, "²⁹Si": {"I": "1/2", "γ/2π_MHz/T": -8.465, "natural_abundance_percent": 4.6832, "tests_on_radicals": {"with s-like spin": {"all_electron_a_in_HSE06_MHz": -416, "VASP's_error_percent": {"HSE06": 1, "r²SCAN": -5, "PBEsol": 2}}, "with pure p spin": {"all_electron_a_in_HSE06_MHz": -145, "VASP's_error_percent": {"HSE06": 3, "r²SCAN": -15, "PBEsol": 8}}, "VASP's_error_in_b_in_HSE06_percent": -1}}}, "about_the_shells": "No symmetry was imposed on the runs. The approximate point group has those of the crystal's operations that keep the nearby atoms within 0.07 Å (0.2 Å in a flexible network, if its bonds match), and the main spins and their couplings within 15%, in HSE06 or on a mesh if one was run. Spins and tensors are averaged over it, since the supercell and its k-point often have less symmetry than the defect. Where they split like nuclei by more than that, the group found is too low. A shell is the nuclei of one element that lie about as far from the defect's middle and whose principal values match within about 5% of the largest, by symmetry or by chance. Its values are their mean, and its place, neighbours and axis are those of one of them. Only the defect's own atoms, those with the most spin and the most strongly coupled are given, and none that lies nearly as close to the defect's image in the next cell. The values are for one frozen structure, whose spin can be gathered on fewer atoms than ESR finds. A real centre that hops or tunnels between like distortions shows their average, and one on another of the host's sites may differ.", "approximate_point_group": "C3v", "shells": [{"nucleus": "¹²⁵Te", "count": 1, "role": "the defect's own", "caution": "Some of these results are doubtful; see the notes after them.", "place_Å": "0.86 -0.86 -0.86", "from_the_nearest_atom_with_the_most_spin_Å": 2.97, "neighbours": "3 Si at 2.58 Å", "spin_on_each_atom": {"HSE06": 0.057, "DD-PBE0": 0.051, "r²SCAN": 0.05, "PBEsol": 0.022, "PBEsol on the mesh": 0.054}, "spin_in_its_sphere_in_HSE06": {"s": 0.02, "p": 0.028, "d": 0.003}, "isotropic_a_MHz": {"HSE06": -1462, "DD-PBE0": -1392, "r²SCAN": -1445, "PBEsol": -867, "PBEsol on the mesh": -1298}, "axial_b_MHz": {"HSE06": -47.8, "DD-PBE0": -39.2, "r²SCAN": -37.3, "PBEsol": -10.8, "PBEsol on the mesh": -45.9}, "principal_values_in_HSE06_MHz": [-1557, -1414, -1414], "axis_of_b_in_HSE06": "0.58 -0.58 -0.58", "notes_on_the_results": {"caution": ["Between the one k-point and the mesh, PBEsol differs by over a third in this shell's largest hyperfine coupling, so every method is rough there."]}}, {"nucleus": "¹³C", "count": 1, "role": "the defect's own and the one with the most spin in HSE06", "caution": "Some of these results are doubtful; see the notes after them.", "place_Å": "-0.86 0.86 0.86", "neighbours": "3 Si at 1.92 Å", "spin_on_each_atom": {"HSE06": 0.602, "DD-PBE0": 0.511, "r²SCAN": 0.579, "PBEsol": 0.254, "PBEsol on the mesh": 0.44}, "spin_in_its_sphere_in_HSE06": {"s": 0.023, "p": 0.308}, "isotropic_a_MHz": {"HSE06": 85.5, "DD-PBE0": 63.4, "r²SCAN": 132, "PBEsol": 29.1, "PBEsol on the mesh": 52.3}, "core's_part_of_a_in_HSE06_MHz": -64.8, "axial_b_MHz": {"HSE06": 53.9, "DD-PBE0": 46.7, "r²SCAN": 53.9, "PBEsol": 22.6, "PBEsol on the mesh": 39.4}, "principal_values_in_HSE06_MHz": [193, 31.6, 31.6], "axis_of_b_in_HSE06": "0.58 -0.58 -0.58", "notes_on_the_results": {"caution": ["Between the one k-point and the mesh, PBEsol differs by over a third in this shell's largest hyperfine coupling, so every method is rough there."]}}, {"nucleus": "²⁹Si", "count": 3, "place_Å": "-3.22 3.22 0.52", "from_the_nearest_atom_with_the_most_spin_Å": 3.35, "neighbours": "4 Si at 2.35 to 2.36 Å", "spin_on_each_atom": {"HSE06": 0.031, "DD-PBE0": 0.032, "r²SCAN": 0.031, "PBEsol": 0.025, "PBEsol on the mesh": 0.03}, "spin_in_its_sphere_in_HSE06": {"s": 0.003, "p": 0.011, "d": 0.001}, "isotropic_a_MHz": {"HSE06": -28.3, "DD-PBE0": -24.8, "r²SCAN": -29.6, "PBEsol": -14.4, "PBEsol on the mesh": -19.0}, "axial_b_MHz": {"HSE06": -3.99, "DD-PBE0": -4.15, "r²SCAN": -4.06, "PBEsol": -3.28, "PBEsol on the mesh": -3.77}, "principal_values_in_HSE06_MHz": [-36.3, -24.8, -23.9], "axis_of_b_in_HSE06": "-0.57 0.57 0.58"}, {"nucleus": "²⁹Si", "count": 3, "caution": "Some of these results are doubtful; see the notes after them.", "place_Å": "0.59 1.75 1.75", "from_the_nearest_atom_with_the_most_spin_Å": 1.92, "neighbours": "1 C at 1.92 Å and 3 Si at 2.36 to 2.41 Å", "spin_on_each_atom": {"HSE06": 0.002, "DD-PBE0": 0.007, "r²SCAN": -0.002, "PBEsol": 0.011, "PBEsol on the mesh": 0.013}, "spin_in_its_sphere_in_HSE06": {"s": -0.003, "p": -0.012, "d": 0.009}, "isotropic_a_MHz": {"HSE06": 24.9, "DD-PBE0": 16.9, "r²SCAN": 23.0, "PBEsol": 5.05, "PBEsol on the mesh": 9.86}, "axial_b_MHz": {"HSE06": 0.65, "DD-PBE0": 0.49, "r²SCAN": 0.8, "PBEsol": -0.44, "PBEsol on the mesh": 0.32}, "principal_values_in_HSE06_MHz": [26.2, 24.9, 23.6], "notes_on_the_results": {"caution": ["Between the one k-point and the mesh, PBEsol differs by over a third in this shell's largest hyperfine coupling, so every method is rough there."]}}, {"nucleus": "²⁹Si", "count": 3, "place_Å": "-4.56 4.56 -0.87", "from_the_nearest_atom_with_the_most_spin_Å": 5.51, "neighbours": "4 Si at 2.35 to 2.36 Å", "spin_on_each_atom": {"HSE06": 0.013, "DD-PBE0": 0.014, "r²SCAN": 0.014, "PBEsol": 0.011, "PBEsol on the mesh": 0.014}, "spin_in_its_sphere_in_HSE06": {"s": 0.001, "p": 0.005}, "isotropic_a_MHz": {"HSE06": -11.2, "DD-PBE0": -10.8, "r²SCAN": -11.9, "PBEsol": -7.09, "PBEsol on the mesh": -10.4}, "axial_b_MHz": {"HSE06": -1.68, "DD-PBE0": -1.7, "r²SCAN": -1.72, "PBEsol": -1.34, "PBEsol on the mesh": -1.78}, "principal_values_in_HSE06_MHz": [-14.5, -9.69, -9.31], "axis_of_b_in_HSE06": "0.61 -0.61 0.51"}, {"nucleus": "²⁹Si", "count": 6, "place_Å": "-3.12 -2.12 0.48", "from_the_nearest_atom_with_the_most_spin_Å": 3.76, "neighbours": "4 Si at 2.34 to 2.41 Å", "spin_on_each_atom": {"HSE06": 0.009, "DD-PBE0": 0.01, "r²SCAN": 0.01, "PBEsol": 0.009, "PBEsol on the mesh": 0.01}, "spin_in_its_sphere_in_HSE06": {"s": 0.001, "p": 0.003}, "isotropic_a_MHz": {"HSE06": -7.97, "DD-PBE0": -7.96, "r²SCAN": -8.94, "PBEsol": -5.67, "PBEsol on the mesh": -7.66}, "axial_b_MHz": {"HSE06": -1.07, "DD-PBE0": -1.13, "r²SCAN": -1.16, "PBEsol": -1.01, "PBEsol on the mesh": -1.0}, "principal_values_in_HSE06_MHz": [-10.1, -7.16, -6.65], "axis_of_b_in_HSE06": "0.66 0.46 0.59"}, {"nucleus": "²⁹Si", "count": 3, "place_Å": "-0.48 -5.00 -5.00", "from_the_nearest_atom_with_the_most_spin_Å": 8.29, "neighbours": "4 Si at 2.35 to 2.36 Å", "spin_on_each_atom": {"HSE06": 0.004, "DD-PBE0": 0.005, "r²SCAN": 0.005, "PBEsol": 0.004, "PBEsol on the mesh": 0.005}, "spin_in_its_sphere_in_HSE06": {"s": 0.001, "p": 0.001}, "isotropic_a_MHz": {"HSE06": -4.81, "DD-PBE0": -5.23, "r²SCAN": -5.43, "PBEsol": -4.05, "PBEsol on the mesh": -3.97}, "axial_b_MHz": {"HSE06": -0.35, "DD-PBE0": -0.37, "r²SCAN": -0.38, "PBEsol": 0.25, "PBEsol on the mesh": -0.42}, "principal_values_in_HSE06_MHz": [-5.52, -4.48, -4.43], "axis_of_b_in_HSE06": "0.82 0.41 0.41"}, {"nucleus": "²⁹Si", "count": 3, "place_Å": "0.88 7.28 7.28", "from_the_nearest_atom_with_the_most_spin_Å": 9.24, "neighbours": "4 Si at 2.36 Å", "spin_on_each_atom": {"HSE06": 0.003, "DD-PBE0": 0.003, "r²SCAN": 0.003, "PBEsol": 0.004, "PBEsol on the mesh": 0.004}, "spin_in_its_sphere_in_HSE06": {"s": 0.001, "p": 0.001}, "isotropic_a_MHz": {"HSE06": -4.56, "DD-PBE0": -5.2, "r²SCAN": -5.14, "PBEsol": -4.24, "PBEsol on the mesh": -2.3}, "axial_b_MHz": {"HSE06": -0.26, "DD-PBE0": -0.28, "r²SCAN": -0.29, "PBEsol": 0.17, "PBEsol on the mesh": -0.46}, "principal_values_in_HSE06_MHz": [-5.08, -4.39, -4.2], "axis_of_b_in_HSE06": "0.71 0.50 0.50"}], "agreement_between_methods": {"about": "Each is against HSE06. The overlap is 1 − Σ|s − s′|/Σ(|s| + |s′|) over all atoms, and is 1 where their spins are the same. The counts and the mean are over the shells above that have a principal value of 5 MHz or more in HSE06, and the mean is of the changes' sizes, in the principal value whose axis lies nearest to that of HSE06's largest.", "DD-PBE0": {"overlap_of_the_atoms'_spins": 0.9, "shells_with_the_same_sign_of_a": "8 of 8", "same_strongest_shell": true, "mean_change_in_the_largest_principal_value_percent": 11}, "r²SCAN": {"overlap_of_the_atoms'_spins": 0.95, "shells_with_the_same_sign_of_a": "8 of 8", "same_strongest_shell": true, "mean_change_in_the_largest_principal_value_percent": 10}, "PBEsol": {"overlap_of_the_atoms'_spins": 0.59, "shells_with_the_same_sign_of_a": "8 of 8", "same_strongest_shell": true, "mean_change_in_the_largest_principal_value_percent": 43}}, "host_crystal": {"space_group": "Fd-3m", "primitive_cell_Å": ["0.0000 2.7221 -2.7221", "-2.7221 -2.7221 0.0000", "0.0000 2.7221 2.7221"], "supercell_matrix": [[-3, -6, -3], [-3, 0, 3], [-3, 0, -3]], "nearest_image_Å": 16.3}, "run_times": ["a rough start in PBEsol or PBEsol+U, an HSE06 relaxation, and the couplings in HSE06 and then in the three other methods, and in PBEsol on a mesh, in VASP (216 atoms): 6,001 s on 32 vCPUs (AMD EPYC)."]}